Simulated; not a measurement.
{"formula": "Na6CdF8", "space_group": "Fm-3m", "property": "effective masses", "method": {"name": "r²SCAN without spin–orbit coupling or phonons, as the bare bands' conductivity masses, averaged over each edge's carriers at 300 K", "program": "The DFT code and BoltzTraP2 26.3.1", "known_error": "We have no test on bands as narrow as its holes', whose masses depend strongly on the functional, and whose real carriers often hop as small polarons, while in our tests the electrons' masses of 12 semiconductors were 8% off HSE06's."}, "notes": ["The distance to the next band is the least at one k-point, among the states within 0.1 eV of the edge.", "The remaining notes are on the crystal's structure and ground state.", "The gap of a halide in r²SCAN is typically 25 to 35% too narrow, by our tests."], "values": {"electron_mass_mₑ": 0.63, "electron_density_of_states_mass_mₑ": 0.62, "effective_density_of_conduction_states_at_300_K_per_cm3": 1.2e+19, "conduction_bottom_at": "Γ", "distance_to_the_next_conduction_band_eV": 4.14, "hole_mass_mₑ": 7.4, "hole_density_of_states_mass_mₑ": 20, "effective_density_of_valence_states_at_300_K_per_cm3": 2.2e+21, "valence_top_at": "X", "distance_to_the_next_valence_band_eV": 0.0}, "structure": {"cell": {"a": 9.309}, "sites": [["Na", "24d", 0, 0.25, 0.25], ["Cd", "4a", 0, 0, 0], ["F", "8c", 0.25, 0.25, 0.25], ["F", "24e", 0.2368, 0, 0]], "relaxed_in": "r²SCAN", "starting_structure": "a calculated one, made by putting other elements into a structure from the Materials Project or the Crystallography Open Database and relaxing it with the learned potential PET-OMat"}, "ground_state": {"method": "r²SCAN", "program": "dft", "energy_above_hull_meV_per_atom": 29, "magnetic_order": "none"}, "notes_on_the_results": {"notes": ["The valence band comes within 0.02 eV of its top at Γ too."]}, "run_times": {"this_property": ["r²SCAN single point with band energies, 3 runs (15 atoms, 4×4×4 k-mesh): from 7 s (bands at 1 k-point) to 13 s (bands at 44 k-points) on 4 vCPUs (Intel Xeon), summing to 29 s.", "r²SCAN single point with band energies, 3 runs (15 atoms, 4×4×4 k-mesh): from 8 s (bands at 113 k-points) to 14 s (bands at 320 k-points) on 16 vCPUs (Intel Xeon), summing to 34 s.", "BoltzTraP2, band interpolation and Boltzmann transport (15 atoms, 3 bands, 145 irreducible k-points): 6 s on 4 vCPUs (AMD EPYC).", "Together these used 11 vCPU-minutes."]}}